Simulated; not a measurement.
{"formula": "TaFeAl", "space_group": "Imma", "property": "magnetic ground state among collinear orders", "method": {"name": "r²SCAN", "program": "dft", "known_error": "On metals of V to Ni other than oxides and halides in our tests, it told rightly whether a magnet has a net moment or is an antiferromagnet in 82 of 96, made strong magnets' net moments 14% too large on average, and gave moments to 13 of 22 that have no magnetic order. Its competing phases and elements may have used any of our builds. Put on one zero, their energies agreed within 0.13 meV per atom in nine of ten, but about one magnetic run in fifty ended in another state."}, "notes": ["The moments are spins alone, and a site's is that within a sphere whose radius is about 0.4 of its atom's shortest bond.", "The values with spin–orbit coupling rest on a further run, with no atom moved and the spins started along c. All the others leave it out.", "r²SCAN puts the magnetic metals Cr, Fe and Co too low in energy beside many of their compounds, so one that has been made can seem unstable, most of all where that element is among its competing phases.", "Plain r²SCAN's moments in the antiferromagnetic metals that we tested were about right where the measured ones are large, but 1 to 2 μB too high where those are about 2 μB or less. Plain r²SCAN also gives moments, small or large, to many metals that have no magnetic order."], "caution": "Some of these results are doubtful; see the notes after them.", "values": {"magnetic_order": "antiferromagnetic", "kind_of_order_is_decided_in_this_method": true, "net_moment_μB_per_formula_unit": 0.0, "site_moments_μB": {"Ta": [0.07, -0.07], "Fe": [2.25, -2.25], "Al": [0.03, -0.03, 0.0]}, "with_spin_orbit": {"sizes_of_spin_moments_μB": {"Fe": 2.25}}, "without_it_on_the_same_k_points": {"sizes_of_spin_moments_μB": {"Fe": 2.25}}, "list_of_orders": [{"order": "the ground state's order (spins opposed in none of the Fe–Fe pairs at 2.44 Å, half at 4.31 Å, all at 5.02 Å and 2/3 at 7.00 Å)", "energy_meV_per_magnetic_atom": -16.5}, {"order": "spins opposed in none of the Fe–Fe pairs at 2.44 Å, half at 4.31 Å, all at 5.02 Å and all at 7.00 Å", "energy_meV_per_magnetic_atom": -3.0}, {"order": "spins opposed in none of the Fe–Fe pairs at 2.44 Å, 1/4 at 4.31 Å, half at 5.02 Å and half at 7.00 Å", "energy_meV_per_magnetic_atom": -1.9}, {"order": "parallel spins", "energy_meV_per_magnetic_atom": 0}, {"order": "spins opposed in all of the Fe–Fe pairs at 2.44 Å, all at 4.31 Å, none at 5.02 Å and none at 7.00 Å", "energy_meV_per_magnetic_atom": 156}]}, "structure": {"cell": {"a": 4.888, "b": 5.021, "c": 6.99}, "sites": [["Ta", "4e", 0, 0.25, 0.6265], ["Fe", "4c", 0.25, 0.25, 0.25], ["Al", "4a", 0, 0, 0]], "relaxed_in": "r²SCAN", "starting_structure": "a calculated one from the Alexandria database"}, "ground_state": {"method": "r²SCAN", "program": "dft", "energy_above_hull_meV_per_atom": 1}, "notes_on_the_results": {"notes": ["By their coarse meshes of k-points, the list's energies can be several meV off.", "Spins are parallel out to 2.44 Å, and opposed in half of the Fe–Fe pairs at 4.30 Å and in none at 4.89 Å. The spins form (010) layers 2.5 Å apart, two up and two down.", "This is the lowest state found from 18 collinear starts. The list's distances and energies, per Fe, are from rougher runs with fewer k-points, on the structure relaxed from parallel spins. With the two compared states relaxed and with the full k-points, this state lies 16.6 meV per Fe below parallel spins. The list leaves out further states, from +12.9 up.", "In its magnetic order, a distortion shifts atoms by up to 0.01 Å, which is averaged out in the structure that is given."]}}